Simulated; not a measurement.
{"formula": "Ho7Rh3", "space_group": "P6_3mc", "property": "electron–phonon coupling and superconductivity", "method": {"name": "An attempt at harmonic phonons and their coupling to the electrons by linear response in r²SCAN, without spin–orbit coupling, and then at the isotropic Eliashberg equations, with an assumed μ* of 0.13, the conventional value (arXiv:cond-mat/9604124), which we take at the phonons' root mean square energy", "program": "our DFT code"}, "notes": ["Our DFT code relaxed the crystal again in r²SCAN, where its volume is the same. Linear response gave its harmonic phonons and their coupling to the electrons, on a mesh that stands for a supercell 12 Å wide. The electrons' smearing of 0.4 eV, with which the phonons were calculated, can hide a weak charge-density wave. For the sums over the Fermi surface, the phonons and their coupling were interpolated onto a much denser mesh.", "The 4f moments of Ho, which would break the pairs and could remove any transition, are left out.", "The remaining notes are on the crystal's structure and ground state.", "Ho is calculated as trivalent, with its 4f electrons held in the core, so their moment and levels are left out. Its PAW file is pslibrary's, regenerated with an added f projector that was set by agreement with VASP."], "caution": "Some of these results are doubtful; see the notes after them.", "structure": {"cell": {"a": 9.69, "c": 6.126}, "sites": [["Ho", "2b", "1/3", "2/3", 0], ["Ho", "6c", 0.1237, 0.8763, 0.2057], ["Ho", "6c", 0.4586, 0.5414, 0.5165], ["Rh", "6c", 0.1898, 0.8102, 0.7797]], "relaxed_in": "r²SCAN", "starting_structure": "a calculated one from the Materials Project"}, "values": {"electron_phonon_coupling_lambda": null, "superconducting_temperature_without_4f_moments_K": null}, "ground_state": {"method": "r²SCAN", "program": "our DFT code", "energy_above_hull_meV_per_atom": 4, "magnetic_order_without_4f_moments": "none"}, "notes_on_the_results": {"notes": ["No value is given. It is a semimetal or a poor metal, with a plasma energy of 0.9 eV in r²SCAN, whose few carriers depend too much on the functional and the mesh.", "The run's numbers follow all the same. They may be far off.", "Coupling: λ = 0.37, with 0.41 states per eV per atom at r²SCAN's Fermi level. The density of states is averaged over much less than 0.1 eV, and a mean over that range differs from it. The phonons that couple have a logarithmic mean of 6.5 meV and a root mean square of 8.5 meV, so λ⟨ω²⟩ = 27 meV². That product goes inversely as the mass of the atoms that move, so it weighs light atoms most, and compares the strength of scattering only between crystals of like masses. The highest phonon is 18.4 meV.", "Phonons under 6.7 meV give half of λ. By wavevector, the 25% of the zone that couples most strongly gives half. The three lowest of the 60 branches give 16%. By the atoms that move, Ho gives 0.26 and Rh gives 0.11.", "Transition: the isotropic Eliashberg equations give none down to 0.1 K with an assumed repulsion of μ* = 0.13, and 0.17 K with 0.10.", "The coupling makes the electrons 1 + λ = 1.37 times as heavy, and with that their heat capacity over the temperature is γ = 13.18 mJ/(mol K²) per formula unit. The bands alone give a plasma energy of E = 0.9 eV and a Fermi speed of v = 0.14 × 10⁶ m/s, in the mean over directions. With no isotropic transition, no gap, penetration depth or coherence length is given.", "With an eighth of the points on the mesh for the Fermi surface, λ comes out 4% higher. The density of states on the mesh for the Fermi surface is 7% below the converged one, so λ is probably about as much too low. The figure that is given for the states at the Fermi level is the converged one, and not the mesh's. The phonons' own mesh wasn't refined."], "on_the_method": {"known_error": "In our tests on 39 superconductors it gave 0.3 to 5.5 times the measured transition temperature, and typically 1.3 times, on 20 its λ was typically 1.5 times the value inferred from experiment, and a few metals that hardly superconduct, or don't, got transitions of up to 12 K, but no crystal in those tests has 4f moments. Those runs had passed the checks that this one failed."}}, "run_times": {"this_property": ["Our DFT code, r²SCAN single point (20 atoms, 36 k-points): 33 s on 4 vCPUs (AMD EPYC).", "Our DFT code, r²SCAN single point (20 atoms, 200 k-points): 29 s on 16 vCPUs (AMD EPYC).", "Our DFT code, r²SCAN relaxation (20 atoms, 96 k-points, 2 steps): 15 s on 16 vCPUs (AMD EPYC).", "Our DFT code, r²SCAN DFPT electron–phonon coupling with its ground state, Boltzmann resistivity and Eliashberg equations (20 atoms, 6×6×6 k-mesh, 2×2×2 q-mesh, 14×14×14 fine k- and q-mesh): 51 min on 60 vCPUs (Intel Xeon).", "Together these used 52 vCPU-hours."]}}